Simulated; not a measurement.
{"formula": "Sc6ZnP2", "space_group": "P-62m", "property": "Bader charges", "method": {"name": "r²SCAN, with Bader's analysis of the density", "program": "our DFT code", "known_error": "In our tests on over 100 crystals, our DFT code's and VASP's mean charges of an element differed by 0.01 e in the median, and by about 0.3 e at most, in perchlorates, where our DFT code's match a calculation with all the electrons."}, "notes": ["A Bader charge is not an oxidation state: in a salt it's usually smaller, and in an alloy it also counts how the atoms share the space.", "Our own script averages the atoms' charges, and gives any maximum of the density on a bond between two like atoms of a non-metal or metalloid to those atoms.", "Electrons between the atoms, as in an electride, count as an atom's unless the density has a maximum there.", "The remaining notes are on the crystal's structure and ground state.", "r²SCAN can give a metal moments that are too large, or that the real one lacks, and can choose the wrong order."], "structure": {"cell": {"a": 7.203, "c": 3.935}, "sites": [["Sc", "3f", 0.4161, 0, 0], ["Sc", "3g", 0.7431, 0, 0.5], ["Zn", "1a", 0, 0, 0], ["P", "2d", "1/3", "2/3", 0.5]], "relaxed_in": "r²SCAN", "starting_structure": "a calculated one from the Alexandria database"}, "values": {"mean_charges_e": {"Sc": 1.23, "Zn": -2.79, "P": -2.28}, "mean_basin_volumes_Å3": {"Sc": 13.9, "Zn": 32.3, "P": 30.6}}, "ground_state": {"method": "r²SCAN", "program": "our DFT code", "energy_above_hull_meV_per_atom": 70, "magnetic_order": "ferromagnetic"}, "run_times": {"this_property": ["Our DFT code, r²SCAN single point with Bader charges (9 atoms, 637 k-points, spin-polarised): 2.4 min on 4 vCPUs (Intel Xeon)."]}}